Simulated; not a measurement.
{"formula": "CaLa12In3", "space_group": "P4/mmm", "property": "plasma frequency and Fermi velocity", "method": {"name": "r²SCAN", "program": "The DFT code and BoltzTraP2 26.3.1", "known_error": "In our tests on 28 metals, its plasma frequencies missed the measured ones by 13% in the median and were mostly too high, most of all in the magnets Fe and FeSn, at 1.7 and 2.6 times the measured."}, "notes": ["BoltzTraP2 interpolated the bands from 670 irreducible k-points. The sums over the Fermi surface are at 300 K, without spin–orbit coupling. The plasma frequency is Drude's, unscreened. All electrons are taken to have one mean free path λ, which isn't calculated. Correlations that make electrons heavier are left out.", "These are the figures of the magnetic order that is given, and can change much with that order."], "caution": "The crystal's structure or ground state is in some doubt; see the notes after the results.", "values": {"plasma_frequency_eV": 2.53, "rms_fermi_velocity_1e5_m_per_s": 2.59, "resistivity_times_mean_free_path_1e-16_ohm_m2": 22.4, "lowest_plasma_frequency_eV": 1.87, "highest_plasma_frequency_eV": 2.8, "resistivity_times_mean_free_path_along_best_axis_1e-16_ohm_m2": 18.9, "resistivity_times_mean_free_path_along_worst_axis_1e-16_ohm_m2": 35.5, "spin_polarisation_of_current_percent": -5}, "structure": {"cell": {"a": 5.122, "c": 20.87}, "sites": [["Ca", "1a", 0, 0, 0], ["La", "1c", 0.5, 0.5, 0], ["La", "1d", 0.5, 0.5, 0.5], ["La", "2h", 0.5, 0.5, 0.2557], ["La", "4i", 0, 0.5, 0.1381], ["La", "4i", 0, 0.5, 0.3791], ["In", "1b", 0, 0, 0.5], ["In", "2g", 0, 0, 0.2583]], "relaxed_in": "r²SCAN", "starting_structure": "a calculated one from the Alexandria database"}, "ground_state": {"method": "r²SCAN", "program": "dft", "energy_above_hull_meV_per_atom": 45, "magnetic_order": "ferrimagnetic", "kind_of_order_is_decided_in_this_method": false}, "notes_on_the_results": {"notes": ["The plasma frequency is 2.80 eV in the ab plane and 1.87 along c, with a root mean square of 2.53.", "The resistivity times λ is 18.9 × 10⁻¹⁶ Ω m² in the ab plane and 35.5 along c, with a harmonic mean of 22.4.", "The mean plasma frequency is 1.74 eV for the majority spin and 1.84 eV for the minority spin, which add in squares. In these sums the two spins have 0.69 and 0.56 states per eV and atom, with root-mean-square velocities of 2.40 and 2.81 × 10⁵ m/s. With one relaxation time, the current's spin polarisation is 5%, in favour of the minority spin.", "The remaining notes are on the crystal's structure and ground state.", "The magnetic order is undecided, since the lowest states are too close to rank with confidence. DFT often gives a metal weak moments that the real one lacks, so this one's may not be real."]}, "run_times": {"this_property": ["r²SCAN single point with band energies, 9 runs (16 atoms, 200 k-points, spin-polarised): from 1.8 min (bands at 56 k-points) to 6.8 min (bands at 320 k-points) on 16 vCPUs (AMD EPYC), summing to 33 min.", "BoltzTraP2, band interpolation and Boltzmann transport, 5 runs (16 atoms): from 5 s (29 bands, 30 irreducible k-points) to 14 s (31 bands, 670 irreducible k-points) on 4 vCPUs (AMD EPYC), summing to 40 s.", "Together these used 8.8 vCPU-hours."]}}